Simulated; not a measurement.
{"step": "Ni(tmeda)(CH3)Cl* + H* → Ni(tmeda)Cl* + CH4*", "abbreviations": {"tmeda": "tetramethylethylenediamine, C6H16N2"}, "face": "Ni(111)", "about": "Part of a network of reactions for the thermal atomic layer deposition of Ni on itself. The slab was cut from the crystal at rev-vdW-DF2's lattice (a = 3.497 Å), and is 6.1 Å thick, with its lowest 50% of atoms held. It's a magnet in rev-vdW-DF2, with up to 0.7 μB on an atom, and the learned potentials that proposed its structures take no spin. In rev-vdW-DF2's tests of this slab with Cl, CO and an adatom, a finer k-mesh than the energies' moved an energy of adsorption by up to 0.01 eV (0.8%), a wider cell (where the site was the same) by 0.007 eV (0.4%), and more held layers by 0.01 eV (0.6%), where the percentages are of those energies' mean size. r²SCAN+rVV10 makes the clean slab a stronger magnet than rev-vdW-DF2 does (0.81 μB an atom against 0.65), and can stand apart on it: counted from CH₄ and H₂, it puts a C atom 0.48 eV higher, against at most 0.13 on the pure metals without spin.", "method": "Plane-wave PAW DFT in our DFT code. rev-vdW-DF2 made the structures and vibrations, from starts that learned potentials proposed, and r²SCAN+rVV10, optB88-vdW and RPBE are single points on those structures. optB88-vdW is close kin to rev-vdW-DF2, so their agreement shows little, and RPBE has no dispersion, so it binds large fragments too weakly. A star marks what is adsorbed. Each fragment is alone in its cell on a clean face, where a film that grows is crowded and rough. Energies are electronic, with no zero-point energy unless they say so. The slab is Ni100, with its lowest 50 atoms held, in a cell of 1.32 nm² by 25 Å, with a dipole correction. Its k-mesh is 2×2 shifted for structures and 2×2 shifted for energies, which are extrapolated from a Gaussian smearing of 0.2 eV. Each energy had a search for lower electronic states. rev-vdW-DF2's also tested for a magnet, and the other methods have spin only where it found one. Wavenumbers are with the slab held still, so by the reduced mass the stretch of a bond to one of its atoms is too low, by up to about half where that atom is much the lighter. Reactants and products are each at their lowest found, and apart, from runs that aren't among those timed here. Atoms count as bonded within 1.22 times the sum of their covalent radii plus 0.1 Å, and hollows of different stacking aren't told apart.", "search": "The learned potential PET-MAD began 36 scans and 80 guesses with the bonds half made, and refined the lowest, which it also tried at 24 other places. Another learned potential climbed from 32 copies of the lowest tops. A second search began from a low pose of Ni(tmeda)(CH3)Cl* that DFT had relaxed. DFT tried 7 of the lowest paths, and a lower one may exist. Moves between sites and conformers are taken to be faster than the step. One calculator jumped between all these structures, which is the likely cause of any warning on its trajectory's energy.", "known_errors": ["Against 15 barriers of small molecules on Ru, Rh, Ir and NiAl, derived from measurements (three are those of functionals that match molecular beams, one of them RPBE), the mean absolute error was 0.41 eV (46% of the mean size) in rev-vdW-DF2, 0.50 (55%) in r²SCAN+rVV10, 0.35 (39%) in optB88-vdW and 0.16 (18%) in RPBE. On average rev-vdW-DF2 put the 7 from the gas 0.56 eV (77%) too low, the 5 splittings on the surface 0.29 eV (31%) too low and the 3 recombinations 0.28 eV (22%) too high. In rev-vdW-DF2, 29 differences between them of over 0.2 eV (0.87 on average) were 58% off, and 86% had the right sign. So rev-vdW-DF2 missed our pass mark (0.2 eV and 25%, with differences under 50% off and 85% right in sign). RPBE met it. Trends between faces are barely tested. No measured case had a halogen, a precursor or a large ligand, or was on Mo or a silicide.", "In all 26 whole reactions that were checked against tabulated enthalpies (of metal halides, carbonyls and RuO₄), all four methods put the way from the gaseous precursor to the film too far uphill, by a mean 1.6 to 1.9 eV a molecule (47% to 57% of the mean size). Their spread doesn't show this error, and how it's shared among the steps is unknown.", "A random 162 steps were searched again on PET-MAD alone, about three times as hard and from another seed. In rev-vdW-DF2 its top was over 0.1 eV lower (about 14% of a typical barrier) in 24, and that much higher in 11. Only 10 of the lower ones were converged saddles that lead to the products, and those were at most 0.5 eV lower.", "As a test of the program alone, VASP made r²SCAN+rVV10 single points on the same structures for 1099 steps of smaller fragments without spin. Its barriers differed from our DFT code's by a mean 0.004 eV (0.6% of their mean size), and by at most 0.03."], "outcome": "On the lowest proposed path DFT couldn't converge this step's saddle, so the barrier is only an estimate, which may be too high or too low. The top is no stationary point: DFT relaxed it with its reacting coordinates held where PET-MAD's path was highest, and with springs on any other bond within the adsorbate that was about to part. Its distances from the slab were held too, as a first relaxation slid away from that point or was otherwise unsound. ", "reaction_energy_eV": {"rev-vdW-DF2": -0.78, "r²SCAN+rVV10": -0.72, "optB88-vdW": -0.96, "RPBE": -1.37, "range": "0.65 eV, 68% of their mean size (0.24 eV without RPBE)", "signs": "agree"}, "in_rev-vdW-DF2": {"apart": {"Ni(tmeda)(CH3)Cl*": "Ni to 3 Ni; C to 1 Ni; H to 1 Ni; Cl to 3 Ni", "H*": "H to 3 Ni", "Ni(tmeda)Cl*": "Ni to 3 Ni; Cl to 1 Ni", "CH4*": "no bond to the slab"}, "at_the_top": {"bonds_to_the_slab_Å": {"Ni1–Ni(s)": [2.28, 2.43, 2.43], "C2–Ni(s)": [2.08, 2.12, 2.25], "H4–Ni(s)": [1.72], "Cl30–Ni(s)": [2.27, 2.29, 2.35], "H31–Ni(s)": [1.62, 1.71]}, "own_bonds_Å": {"C2–H4": 1.17, "Ni1–N10": 2.08, "C6–N10": 1.48, "N10–C11": 1.48, "N10–C15": 1.49, "C15–C18": 1.52, "Ni1–N21": 2.06, "C18–N21": 1.49, "N21–C22": 1.48, "N21–C26": 1.48, "Ni1–Cl30": 2.52}, "bader_charge_e": -0.27, "bader_charges_e": {"Ni1": 0.41, "C2": -0.34, "C6": 0.29, "N10": -0.93, "C11": 0.28, "C15": 0.3, "C18": 0.3, "N21": -0.93, "C22": 0.29, "C26": 0.29, "Cl30": -0.52}, "work_function_eV": {"clean": 5.34, "with_it": 3.39}, "d_band_centre_of_the_bonded_atoms_when_clean_eV": -1.46, "moment_of_the_cell_μB": {"clean": 64.57, "with_it": 63.69}, "largest_move_of_a_slab_atom_Å": 0.1, "wavenumbers_cm-1": "587i 51 66 67 79 104 106 112 119 136 142 193 207 221 228 236 243 249 274 281 284 311 316 326 371 389 403 434 439 462 482 489 575 751 781 851 918 932 974 985 990 995 1018 1032 1072 1075 1098 1136 1161 1187 1208 1214 1219 1257 1259 1261 1327 1333 1357 1376 1378 1401 1405 1411 1413 1419 1422 1430 1434 1435 1442 1444 1450 1452 2215 2853 2865 2870 2873 2884 2888 2896 2906 2921 2937 2961 2968 2976 2995 3044 3045 3045 3051"}}, "notes": ["Whatever has over nine atoms other than H is in a wider cell than the rest. Each energy is taken against its own cell's clean slab.", "Past the top further bonds part, to give Ni(tmeda)* + CH4* + Cl*, so the path doesn't end at the equation's products, and any backward rate follows only from detailed balance."], "run_times": ["a search for a fragment's poses with the learned potential PET-MAD (130 atoms): 2,534 s on 16 vCPUs (Intel Xeon).", "a search for a step's saddles with the learned potential PET-MAD, 2 runs (131 atoms): 5,861 to 7,357 s each on 16 vCPUs (AMD EPYC).", "rev-vdW-DF2 search for a saddle and its ends in our DFT code, with the learned potential PET-MAD choosing the steps, 2 runs (131 atoms): 30,130 to 36,623 s each on 16 vCPUs (AMD EPYC, Intel Xeon).", "rev-vdW-DF2 relaxation of a slab in our DFT code (100 atoms): 535 s on 16 vCPUs (Intel Xeon).", "rev-vdW-DF2 single point on a slab in our DFT code, with a search for lower electronic states, 3 runs (100 to 131 atoms): 339 to 577 s each on 16 vCPUs (AMD EPYC, Intel Xeon).", "r²SCAN+rVV10 single point on a slab in our DFT code, with a search for lower electronic states, 2 runs (100 to 131 atoms): 732 to 868 s each on 16 vCPUs (AMD EPYC, Intel Xeon).", "optB88-vdW single point on a slab in our DFT code, with a search for lower electronic states, 2 runs (100 to 131 atoms): 280 to 526 s each on 16 vCPUs (AMD EPYC, Intel Xeon).", "RPBE single point on a slab in our DFT code, with a search for lower electronic states, 2 runs (100 to 131 atoms): 237 to 389 s each on 16 vCPUs (AMD EPYC, Intel Xeon).", "searches for saddles and their ends with a learned potential, and not DFT (131 atoms): 35 s on one shared H100.", "rev-vdW-DF2 relaxation of a held top in our DFT code, with the learned potential PET-MAD choosing the steps (131 atoms): 437 s on 16 vCPUs (Intel Xeon).", "rev-vdW-DF2 force constants of an adsorbate by finite differences in our DFT code, 6 runs (131 atoms): 1,375 to 3,192 s each on 16 vCPUs (AMD EPYC, Intel Xeon)."]}